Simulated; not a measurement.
{"material": "amorphous Ti₅₆Ta₄₄ oxide", "family": "optical oxide films and glasses", "design": {"base": "Ta", "second": "Ti", "second_percent": 56, "third": null, "third_percent": 0, "fourth": null, "fourth_percent": 0}, "nominal_atomic_percent": {"O": 68.94, "Ta": 13.66, "Ti": 17.39}, "method": "One cell of this glass, which learned potentials quenched from the melt and DFT then relaxed. One cell's values scatter about the glass's. Springs kept the hot anions from pairing. So fast a quench leaves more disorder than a real glass has, and the composition may really crystallise or unmix. VASP then calculated the cells in r²SCAN+rVV10 at one k-point, without spin. A cell counts as relaxed if no force is over 0.15 eV/Å. A learned potential proposes how the ions follow a strain or a field, and directions in which it slides are pinned. That can leave one cell's modulus a fifth too high. The moduli are Voigt's averages, an upper bound. Neighbours are counted within 1.32 times the cation's usual distance to its three nearest anions, and their means are over the cations. The mean bond length averages each kind of bond's median. The formation energy is from the elements' crystals and molecules, whose runs had their own cutoff and k-meshes, with no correction. The electrons' responses are plain r²SCAN's. The spectrum is of independent electrons on a finer mesh, with the empty bands raised by HSE06's shift. Tauc's line is fitted where α is 30,000 to 200,000 per cm, and no gap is given where it ends well below the cells' lowest transitions. The index is at 633 nm, from ε∞ in a finite field, with that spectrum's dispersion.", "check_against_measurements": {"summary": "Against measurements on dense films and bulk glasses of oxides and oxynitrides, this method's mean error, and its root-mean-square error in a change, were: density 1% low and 5% (45 cases); Young's modulus 18% low and 21% (29 cases); index 1% high and 3% (34 cases); dielectric constant κ 3% low and 37% (76 cases); Tauc gap 13% low and 23% (31 cases, and 1 with no value). Over amorphous materials of all sorts, they were 1% high and 2% for 50 bond lengths, and 1% high and 13% for 53 coordination numbers. No formation energy or thermal conductivity was compared.", "properties": {"density": {"bar": "met", "least_change_taken_as_resolved": "12%"}, "Young's modulus": {"bar": "missed, with an error in a change of 21% (23% among films), against a bar of 11% and 64% for predicting no change", "least_change_taken_as_resolved": "26%"}, "refractive index": {"bar": "missed, with an error in a change of 4.1% among films, against a bar of 3.5% and 19% for predicting no change", "least_change_taken_as_resolved": "7%"}, "dielectric constant κ": {"bar": "missed, with an error in a change of 37% (45% among films), against a bar of 15% and 90% for predicting no change", "least_change_taken_as_resolved": "57%"}, "Tauc gap": {"bar": "missed, with an error in a change of 23%, against a bar of 9% and 39% for predicting no change", "least_change_taken_as_resolved": "26%"}, "mean bond length": {"bar": "missed, with an error in a change of 2.7% among films, against a bar of 2% and 22% for predicting no change", "least_change_taken_as_resolved": "4%"}, "mean coordination number": {"bar": "missed, with an error in a change of 13% (15% among films), against a bar of 10% and 69% for predicting no change", "least_change_taken_as_resolved": "17%"}}}, "atoms_in_the_cell": {"O": 71, "Ta": 14, "Ti": 18}, "density_g_per_cm3": 6.073, "youngs_modulus_gpa": 137.428, "mean_coordination": 5.812, "mean_bond_length_angstrom": 1.965, "formation_energy_ev_per_atom": -3.18, "static_dielectric_constant": 26.111, "refractive_index": 2.322, "tauc_gap_ev": 4.163, "bulk_modulus_gpa": 92.896, "shear_modulus_gpa": 54.821, "electronic_dielectric_constant": 5.11, "hse06_gap_between_levels_at_gamma_ev": 4.109, "failures": [], "structure_from_the_learned_potential": {"cubic_cell_side_angstrom": 10.784, "positions_angstrom": {"O": [[0.227, 7.54, 3.661], [9.241, 6.981, 5.665], [5.112, 8.918, 2.292], [3.99, 6.81, 3.574], [4.172, 4.722, 8.799], [6.217, 5.103, 4.345], [0.874, 4.939, 2.159], [2.504, 1.814, 3.372], [2.434, 7.848, 2.062], [2.369, 8.704, 5.143], [2.876, 4.416, 0.184], [6.75, 6.524, 6.563], [1.131, 6.284, 5.866], [10.029, 2.739, 2.841], [8.339, 4.213, 5.198], [7.962, 2.167, 0.989], [4.683, 2.932, 4.579], [7.524, 9.897, 5.596], [1.157, 5.724, 9.148], [8.761, 5.943, 3.021], [3.875, 5.232, 5.808], [4.222, 6.951, 0.468], [4.276, 1.523, 6.883], [6.142, 4.711, 0.128], [0.86, 8.359, 7.484], [4.096, 10.649, 4.404], [7.779, 7.163, 10.269], [2.505, 4.404, 3.901], [8.645, 8.576, 1.636], [6.754, 6.967, 1.666], [10.173, 0.754, 10.339], [1.448, 2.197, 1.23], [2.972, 10.075, 2.15], [10.238, 4.392, 7.022], [3.694, 7.065, 7.484], [1.415, 0.974, 8.338], [9.837, 0.144, 1.98], [7.127, 2.521, 3.4], [5.167, 0.46, 8.943], [10.571, 6.977, 0.85], [2.87, 9.949, 7.684], [5.236, 8.977, 10.276], [7.658, 8.607, 7.926], [10.097, 10.646, 7.837], [3.061, 10.669, 10.583], [10.348, 8.91, 10.06], [9.598, 1.983, 7.001], [0.631, 3.42, 4.894], [3.287, 2.405, 9.506], [4.373, 1.969, 1.147], [9.209, 1.286, 4.702], [10.348, 9.723, 5.671], [7.024, 1.785, 6.02], [7.408, 0.461, 7.94], [7.652, 10.217, 10.445], [5.91, 3.812, 6.964], [0.551, 3.258, 9.301], [4.594, 4.367, 2.053], [7.393, 10.568, 2.821], [1.811, 0.741, 5.746], [9.037, 2.849, 9.253], [8.024, 4.899, 8.676], [6.214, 2.705, 9.431], [9.75, 6.651, 8.65], [4.907, 8.42, 5.189], [8.86, 4.849, 0.39], [5.376, 9.168, 7.381], [2.197, 8.198, 10.135], [7.153, 7.808, 4.189], [5.912, 6.576, 8.859], [2.22, 3.808, 7.236]], "Ta": [[3.554, 8.804, 0.559], [8.517, 1.375, 2.77], [0.642, 7.622, 9.163], [4.348, 5.009, 3.759], [3.601, 8.775, 3.649], [5.016, 5.521, 7.367], [2.276, 4.086, 9.143], [9.352, 10.032, 0.401], [8.68, 6.559, 1.211], [5.963, 1.907, 7.646], [1.054, 3.198, 2.833], [7.704, 3.43, 10.427], [6.455, 9.776, 8.982], [8.87, 0.205, 6.309]], "Ti": [[3.239, 0.68, 8.925], [2.874, 1.116, 1.583], [5.872, 6.58, 10.779], [9.753, 3.143, 5.6], [6.949, 8.764, 2.632], [1.923, 4.729, 5.719], [9.973, 4.666, 8.699], [6.477, 3.207, 4.9], [4.475, 3.629, 0.341], [1.108, 10.406, 6.95], [3.661, 8.596, 6.67], [0.953, 6.767, 2.225], [3.453, 1.344, 5.029], [7.95, 6.041, 4.652], [7.823, 6.711, 8.427], [10.442, 1.552, 8.807], [6.596, 8.43, 6.075], [0.061, 7.781, 5.465]]}}, "structure_relaxed_by_dft": {"cubic_cell_side_angstrom": 10.74, "positions_angstrom": {"O": [[0.2, 7.524, 3.617], [9.21, 6.942, 5.628], [5.064, 8.885, 2.283], [3.965, 6.796, 3.551], [4.195, 4.703, 8.871], [6.219, 5.082, 4.32], [0.811, 4.928, 2.167], [2.517, 1.816, 3.351], [2.418, 7.854, 2.076], [2.305, 8.669, 5.142], [2.857, 4.374, 0.238], [6.718, 6.474, 6.529], [1.132, 6.242, 5.815], [9.952, 2.81, 3.116], [8.338, 4.174, 5.172], [8.002, 2.221, 0.995], [4.657, 2.939, 4.59], [7.41, 9.882, 5.531], [1.149, 5.696, 9.113], [8.709, 5.902, 2.963], [3.894, 5.235, 5.776], [4.161, 6.905, 0.482], [4.236, 1.485, 6.907], [6.188, 4.753, 0.117], [0.865, 8.314, 7.447], [4.086, 10.608, 4.404], [7.774, 7.151, 10.198], [2.505, 4.408, 3.856], [8.656, 8.536, 1.661], [6.73, 6.986, 1.628], [10.101, 0.788, 10.297], [1.363, 2.2, 1.266], [2.935, 10.073, 2.159], [10.203, 4.342, 6.933], [3.609, 6.989, 7.508], [1.397, 0.949, 8.299], [9.837, 0.2, 1.998], [7.06, 2.506, 3.406], [5.159, 0.429, 8.947], [10.564, 6.96, 0.788], [2.851, 9.895, 7.658], [5.241, 8.88, 10.271], [7.649, 8.588, 7.828], [10.025, 10.564, 7.842], [3.069, 10.626, 10.537], [10.306, 8.91, 10.019], [9.643, 1.921, 6.857], [0.767, 3.323, 4.96], [3.27, 2.384, 9.468], [4.34, 1.988, 1.128], [9.113, 1.169, 4.657], [10.286, 9.652, 5.662], [7.023, 1.797, 6.049], [7.377, 0.448, 7.934], [7.611, 10.16, 10.422], [5.853, 3.786, 6.964], [0.539, 3.238, 9.245], [4.648, 4.376, 2.023], [7.343, 10.537, 2.737], [1.802, 0.717, 5.708], [8.959, 2.827, 9.106], [7.959, 4.887, 8.621], [6.156, 2.699, 9.449], [9.713, 6.637, 8.556], [4.84, 8.374, 5.18], [8.924, 4.839, 0.314], [5.324, 9.088, 7.373], [2.185, 8.18, 10.106], [7.105, 7.763, 4.165], [5.892, 6.608, 8.801], [2.29, 3.818, 7.248]], "Ta": [[3.538, 8.793, 0.58], [8.445, 1.36, 2.752], [0.631, 7.592, 9.146], [4.356, 5.003, 3.732], [3.558, 8.757, 3.645], [4.987, 5.511, 7.385], [2.26, 4.07, 9.156], [9.316, 10.014, 0.426], [8.668, 6.544, 1.151], [5.928, 1.899, 7.665], [1.063, 3.207, 2.881], [7.702, 3.466, 10.359], [6.432, 9.704, 8.949], [8.793, 0.167, 6.321]], "Ti": [[3.219, 0.676, 8.85], [2.836, 1.135, 1.54], [5.816, 6.625, 10.718], [9.747, 3.01, 5.372], [6.911, 8.706, 2.611], [1.969, 4.704, 5.72], [9.949, 4.631, 8.583], [6.457, 3.203, 4.919], [4.5, 3.644, 0.312], [1.077, 10.344, 6.913], [3.606, 8.518, 6.669], [0.946, 6.747, 2.205], [3.434, 1.349, 5.016], [7.95, 5.979, 4.618], [7.822, 6.685, 8.335], [10.372, 1.547, 8.741], [6.548, 8.393, 6.029], [0.082, 7.746, 5.436]]}}, "run_times": ["melt and quench on the learned potential PET-MAD-S 1.6 (with VASP's single points, to correct its pressure), 6 runs (100 to 103 atoms): 5,602 to 8,747 s each on 4 vCPUs (AMD EPYC).", "r²SCAN+rVV10 relaxation in VASP, 6 runs (100 to 103 atoms): 804 to 8,308 s each on 16 vCPUs (AMD EPYC, Intel Xeon).", "r²SCAN response to a field in VASP, 4 runs (100 to 103 atoms): 965 to 2,512 s each on 16 vCPUs (AMD EPYC, Intel Xeon).", "r²SCAN+rVV10 force constants in VASP, 4 runs (100 to 103 atoms): 525 to 938 s each on 16 vCPUs (AMD EPYC, Intel Xeon).", "r²SCAN+rVV10 elastic constants in VASP, 5 runs (100 to 103 atoms): 975 to 1,702 s each on 16 vCPUs (AMD EPYC).", "HSE06 levels in VASP, 4 runs (100 to 103 atoms): 255 to 347 s each on 16 vCPUs (AMD EPYC).", "r²SCAN optical spectrum in VASP, 4 runs (100 to 103 atoms): 924 to 1,080 s each on 16 vCPUs (AMD EPYC).", "r²SCAN+rVV10 elastic constants in VASP, with no result: 1,097 s on 16 vCPUs (AMD EPYC)."]}